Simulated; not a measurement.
{"formula": "Ba3Pt4Sn4", "space_group": "Immm", "property": "electric field gradients and quadrupole couplings", "method": {"name": "r²SCAN", "program": "dft", "known_error": "These runs use's own PAW data, which differ from the ground state's."}, "notes": ["The gradients are for atoms at rest. Vzz is the tensor's principal value of largest size. A coupling is the size of eQVzz/h, for the isotope's tabulated quadrupole moment Q (Stone, IAEA, INDC(NDS)-0833, 2021). A site's number counts its element's sites in the structure's order.", "Spin–orbit coupling is left out, which can move the gradients at and beside Pt and Sn. In our tests it moved some heavy elements' by next to nothing, and Bi's in Bi₂Se₃ by over half.", "At Ba1, Ba2, Sn1 and Sn2, a coarser mesh of k-points may change the gradient by up to a quarter, or by 0.04 × 10²¹ V/m² where it is small."], "caution": "Some of these results are doubtful; see the notes after them.", "structure": {"cell": {"a": 4.677, "b": 4.89, "c": 26.583}, "sites": [["Ba", "2a", 0, 0, 0], ["Ba", "4j", 0.5, 0, 0.1494], ["Pt", "4i", 0, 0, 0.2459], ["Pt", "4j", 0.5, 0, 0.3973], ["Sn", "4i", 0, 0, 0.4464], ["Sn", "4j", 0.5, 0, 0.2966]], "relaxed_in": "r²SCAN", "starting_structure": "a calculated one from the Alexandria database"}, "values": {"sites": {"Ba1": {"Vzz_1e21_V_per_m2": -4.31, "asymmetry": 0.44, "isotope": "137Ba", "quadrupole_coupling_size_MHz": 24.6, "highest_NQR_line_MHz": 12.7}, "Ba2": {"Vzz_1e21_V_per_m2": 3.08, "asymmetry": 0.63, "isotope": "137Ba", "quadrupole_coupling_size_MHz": 17.6, "highest_NQR_line_MHz": 9.36}, "Pt1": {"Vzz_1e21_V_per_m2": 13.1, "asymmetry": 0.02, "Vzz_axis": "along c"}, "Pt2": {"Vzz_1e21_V_per_m2": 28.5, "asymmetry": 0.07, "Vzz_axis": "along b"}, "Sn1": {"Vzz_1e21_V_per_m2": -5.3, "asymmetry": 0.94}, "Sn2": {"Vzz_1e21_V_per_m2": -5.57, "asymmetry": 0.96}}}, "ground_state": {"method": "r²SCAN", "program": "dft", "energy_above_hull_meV_per_atom": 81, "magnetic_order": "none"}, "notes_on_the_results": {"notes": ["By Löwdin's projections in the DFT code, Pt1's d orbitals hold 9.14 electrons, and dxy + dx²−y² − (dxz + dyz)/2 − dz² is −0.06, with z along the axis of Vzz; Pt2's d orbitals hold 9.17 electrons, and dxy + dx²−y² − (dxz + dyz)/2 − dz² is −0.14, with z along the axis of Vzz. These counts move charge from anions to cations, so they compare only between sites with like neighbours, and to about 0.03 electron. A positive imbalance makes Vzz more positive, but uneven p orbitals, which aren't counted, often outweigh it.", "The gradient at Pt1 and Pt2 is what is left of large parts that cancel.", "We haven't compared a gradient at Pt1 and Pt2 with measurement, so the known error doesn't cover it.", "Where the asymmetry is near 1, Vzz's sign and axis say little."]}, "run_times": {"this_property": ["r²SCAN single point with electric field gradients (11 atoms, 675 k-points): 75 s on 4 vCPUs (Intel Xeon).", "r²SCAN single point with electric field gradients on a coarser k-mesh as a check (11 atoms, 288 k-points): 37 s on 4 vCPUs (Intel Xeon).", "r²SCAN single point (11 atoms, 288 k-points): 43 s on 4 vCPUs (Intel Xeon).", "Together these used 10 vCPU-minutes."]}}